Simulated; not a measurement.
{"formula": "TiTa2Se6", "space_group": "C2/m", "property": "band gap", "method": {"name": "HSE06, without phonons or spin–orbit coupling, but for the values that name the coupling", "program": "dft", "known_error": "In our tests HSE06 closed several narrow gaps, of up to 0.3 eV, and an optical one of 0.75 eV. A zero can also be false where the real crystal has a lower symmetry."}, "notes": ["The calculation keeps the crystal's symmetry, so it could miss a gap that needs orbitals or charges to order, or atoms to pair."], "values": {"band_gap_eV": 0.0, "band_gap_with_spin_orbit_eV": 0.0}, "structure": {"cell": {"a": 16.312, "b": 3.503, "c": 7.545, "beta": 109.13}, "sites": [["Ti", "2a", 0, 0, 0], ["Ta", "4i", 0.3347, 0, 0.6671], ["Se", "4i", 0.1656, 0, 0.0813], ["Se", "4i", 0.1665, 0, 0.5873], ["Se", "4i", 0.5001, 0, 0.7528]], "relaxed_in": "r²SCAN+rVV10", "starting_structure": "a calculated one from the Alexandria database"}, "ground_state": {"method": "r²SCAN+rVV10", "program": "dft", "energy_above_hull_meV_per_atom": 19, "band_gap_eV": 0.0, "band_gap_with_spin_orbit_eV": 0.0, "magnetic_order": "none"}, "notes_on_the_results": {"notes": ["When HSE06 is made self-consistent with spin–orbit coupling, there is still no gap."]}, "run_times": {"this_property": ["HSE06 single point with band energies (9 atoms, 80 k-points, bands at 12 k-points): 40 s on 16 vCPUs (AMD EPYC).", "HSE06 single point (9 atoms, 80 k-points): 16 s on 16 vCPUs (AMD EPYC).", "r²SCAN+SOC single point with band energies (9 atoms, 160 k-points, with a search for the band edges over many further k-points): 18 s on 16 vCPUs (AMD EPYC).", "HSE06+SOC single point with band energies (9 atoms, 80 k-points, bands at 3 k-points): 2.9 min on 32 vCPUs (AMD EPYC).", "r²SCAN single point (9 atoms, 60 k-points): 9 s on 4 vCPUs (AMD EPYC).", "r²SCAN single point (9 atoms, 450 k-points): 9 s on 16 vCPUs (AMD EPYC).", "r²SCAN single point with band energies (9 atoms, 240 k-points, bands at 344 k-points): 16 s on 16 vCPUs (AMD EPYC).", "Together these used 2.0 vCPU-hours."]}}